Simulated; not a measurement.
{"formula": "Cs2PtF6", "space_group": "P-3m1", "property": "band gap under pressure", "method": {"name": "r²SCAN, from cells of slightly less and more volume with the shape and atoms relaxed, at 0 K", "program": "dft", "known_error": "In our tests of r²SCAN on nine mostly stiff crystals without moments, the gap's dE/d ln V was on average 1.0 eV from the measured one and its dE/dP 7 meV per GPa, though a soft crystal's error per GPa can be many times that."}, "notes": ["The slopes leave out spin–orbit coupling, which can change them.", "The remaining notes are on the crystal's structure and ground state.", "In our tests on compounds of Rh, Ir, Pd, Pt or Au with oxygen or a halogen, the gap in r²SCAN was typically 30 to 50% narrower than HSE06's, which may itself be too wide.", "With spin–orbit coupling a gap in r²SCAN is usually too narrow, so it needn't be nearer the real one than the gap without."], "caution": "Some of these results are doubtful; see the notes after them.", "values": {"gap_slope_with_pressure_meV_per_GPa": 4.8, "gap_slope_with_log_volume_eV": -0.12, "least_direct_gap_slope_with_log_volume_eV": -0.19, "hydrostatic_bulk_modulus_GPa": 24.1}, "structure": {"cell": {"a": 6.231, "c": 5.009}, "sites": [["Cs", "2d", "1/3", "2/3", 0.2944], ["Pt", "1a", 0, 0, 0], ["F", "6i", 0.1512, 0.8488, 0.7865]], "relaxed_in": "r²SCAN", "starting_structure": "a calculated one from the Materials Project"}, "ground_state": {"method": "r²SCAN", "program": "dft", "energy_above_hull_meV_per_atom": 0, "band_gap_eV": 3.27, "band_gap_with_spin_orbit_eV": 3.03, "magnetic_order": "none"}, "notes_on_the_results": {"notes": ["With 2% less and more volume (steps of 0.02 in ln V), and the shape and atoms relaxed, the pressure changes by +0.51 and −0.45 GPa, which is a bulk modulus of 24.1 GPa. Each 1% of volume changes a by 0.23% and c by 0.55%.", "The r²SCAN gap changes by +2 meV when squeezed and by −2 meV when stretched, so dE/d ln V is −0.12 eV and dE/dP is 4.8 meV per GPa.", "The least direct gap changes by +5 meV when squeezed and by −3 meV when stretched, so its dE/d ln V is −0.19 eV and its dE/dP is 8.0 meV per GPa.", "A slope of under 1 eV in the volume is within the method's error, so even its sign is unsure."]}, "run_times": {"this_property": ["r²SCAN relaxation in a fixed cell, 7 runs (9 atoms, 252 k-points): from 5 s (1 step) to 11 s (4 steps) on 16 vCPUs (AMD EPYC), summing to 56 s.", "r²SCAN single point with band energies, 3 runs (9 atoms, 80 k-points, bands at 51 k-points): 8 to 9 s each on 4 vCPUs (AMD EPYC), summing to 25 s.", "Together these used 17 vCPU-minutes."]}}